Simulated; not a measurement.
{"formula": "AgZn3", "space_group": "P-6m2", "property": "optical response and colour of a metal", "method": {"name": "r²SCAN", "program": "dft", "known_error": "In our tests on 21 metals, its reflectance near 633 nm missed the measured one by 4 percentage points in the median, but by 19 to 28 in copper, TiN and AuAl₂, and in an earlier test by 38 in VN."}, "notes": ["The spectrum is that of independent particles, without local fields or spin–orbit coupling. The free electrons' damping isn't calculated, but taken as 0.1 eV. The transitions between bands are smeared by 0.1 eV, and their lifetimes, which would smooth peaks and dips, are left out.", "A reflectance is a flat surface's at normal incidence, and the colour is that of its mirror reflection in daylight. They and ε are means over polarisations. The film is free-standing and has that mean ε, and the sunlight is AM1.5G. The sphere is far smaller than the wavelength, and a value for a range is a mean over photon energy. The dip is the lowest clear local minimum from 390 to 750 nm, and its place is only rough.", "r²SCAN puts the filled d bands of Ag too high, so any transitions from them begin too low, in a true metal by some tenths of an eV.", "The lowest plasmon is taken as the first energy at which ε₁ rises through zero with an ε₂ under 2, or under 5 if that zero is sharp. The strongest peak of energy loss can lie far higher. Over 8 eV ε₁ often grazes zero, so the plasmon can be many eV wide, and another zero could have counted. Its energy hasn't been tested against measurement."], "caution": "The crystal's structure or ground state is in some doubt; see the notes after the results.", "structure": {"cell": {"a": 2.83, "c": 8.646}, "sites": [["Ag", "1a", 0, 0, 0], ["Zn", "1b", 0, 0, 0.5], ["Zn", "2h", "1/3", "2/3", 0.2559]], "relaxed_in": "r²SCAN", "starting_structure": "a calculated one from the Materials Project"}, "values": {"unscreened_plasma_energy_of_free_electrons_eV": 8.24, "least_unscreened_plasma_energy_over_polarisations_eV": 8.18, "polarisation_of_plasmon_and_onset": "none, as they are those of the mean ε", "lowest_plasmon_eV": 10.38, "interband_onset_eV": null, "reflectance_percent": {"450 nm": 73, "550 nm": 74, "633 nm": 73, "650 nm": 72}, "permittivity_at_633_nm": {"ε1": -19, "ε2": 31}, "dip_in_reflectance": {"wavelength_nm": 490, "reflectance_percent": 71}, "interband_ε2": {"0.5 eV": 79, "0.75 eV": 68, "1 eV": 33, "1.25 eV": 27, "1.5 eV": 25, "2 eV": 29, "3 eV": 14, "5 eV": 1.9}, "plasmonic_quality_−ε1/ε2_at_633_nm": 0.62, "colour_CIELAB": {"L*": 89, "a*": 0, "b*": 1, "C*": 1}, "sunlight_absorbed_by_an_opaque_piece_percent": 22, "daylight_through_a_10_nm_film_percent": 15, "width_of_hyperbolic_range_eV": 0.0, "absorption_of_a_small_sphere_in_water_um2_per_um3": {"400 to 700 nm": 8.7, "700 to 1350 nm": 2.7}, "mean_interband_ε2_from_800_to_2500_nm": 44}, "ground_state": {"method": "r²SCAN", "program": "dft", "energy_above_hull_meV_per_atom": 19, "magnetic_order": "none"}, "notes_on_the_results": {"notes": ["The free electrons' plasma energy is 8.24 eV (8.2 across c and 8.3 along c). With the transitions between bands, the lowest plasmon lies at 10.38 eV, where the mean ε₁ rises through zero and ε₂, with the free electrons' part, is 1.4.", "Up to 8 eV, the mean ε₂ of the transitions between bands has a local peak of 79 at 0.6 eV. It is already over 1 at 0.3 eV, the lowest energy that is looked at, so no onset is given. A clear window, in which it stays under 1 just above the plasmon, is looked for only where the plasmon lies under 5 eV.", "At 633 nm, depending on the polarisation, it reflects 74% across c and 69% along c, a contrast of 5 points.", "The absorption of a small sphere of it in water has no strong, clear peak between 0.5 and 5 eV, but rises to 171 μm² per μm³ by 5 eV. The sphere's plasmon needs ε₁ near −3.5 and a small ε₂.", "The remaining notes are on the crystal's structure and ground state.", "Another structure of this formula, one from the Materials Project in space group P6_3/mmc, lies 13 meV per atom below the crystal."]}, "run_times": {"this_property": ["r²SCAN single point with independent-particle optics (4 atoms, 1,125 k-points, 19 empty bands, k·p interpolation between the k-points): 9.7 min on 4 vCPUs (AMD EPYC)."]}}